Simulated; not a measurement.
{"formula": "La4Bi2Sb", "space_group": "I-42d", "property": "Bader charges", "method": {"name": "r²SCAN+rVV10, with Bader's analysis of the density", "program": "our DFT code", "known_error": "In our tests on over 100 crystals, our DFT code's and VASP's mean charges of an element differed by 0.01 e in the median, and by about 0.3 e at most, in perchlorates, where our DFT code's match a calculation with all the electrons."}, "notes": ["A Bader charge is not an oxidation state: in a salt it's usually smaller, and in an alloy it also counts how the atoms share the space.", "Our own script averages the atoms' charges, and gives any maximum of the density on a bond between two like atoms of a non-metal or metalloid to those atoms.", "Electrons between the atoms, as in an electride, count as an atom's unless the density has a maximum there.", "The values leave out spin–orbit coupling."], "caution": "The crystal's structure or ground state is in some doubt; see the notes after the results.", "structure": {"cell": {"a": 9.79, "c": 9.819}, "sites": [["La", "16e", 0.0704, 0.183, 0.3009], ["Bi", "8d", 0.3787, 0.25, 0.125], ["Sb", "4a", 0, 0, 0]], "relaxed_in": "r²SCAN+rVV10", "starting_structure": "a calculated one from the Alexandria database"}, "values": {"mean_charges_e": {"La": 1.29, "Bi": -1.68, "Sb": -1.8}, "mean_basin_volumes_Å3": {"La": 26.4, "Bi": 43.7, "Sb": 42.3}}, "ground_state": {"method": "r²SCAN+rVV10", "program": "our DFT code", "energy_above_hull_meV_per_atom": 17, "magnetic_order": "ferromagnetic"}, "notes_on_the_results": {"notes": ["The remaining notes are on the crystal's structure and ground state.", "DFT often gives a metal weak moments that the real one lacks, so this one's may not be real."]}, "run_times": {"this_property": ["Our DFT code, r²SCAN+rVV10 single point with Bader charges (14 atoms, 192 k-points, spin-polarised): 1.7 min on 16 vCPUs (AMD EPYC)."]}}